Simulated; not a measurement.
{"formula": "LiTaSiO5", "space_group": "C2/c", "property": "elastic stiffness", "method": {"name": "r²SCAN, from the stresses under small strains with the atoms relaxed, at 0 K", "program": "dft", "known_error": "In our tests of r²SCAN on semiconductors and insulators without moments, the bulk modulus was typically 6% from the measured one (167 crystals), and the shear modulus 4%, mostly too high (57)."}, "notes": ["The values leave out spin–orbit coupling.", "The remaining notes are on the crystal's structure and ground state.", "In a wide-gap oxide of Ti, V, Nb, Ta, Mo or W, the gap in r²SCAN is typically 0 to 15% below the measured edge of absorption, by our tests."], "caution": "Some of these results are doubtful; see the notes after them.", "values": {"bulk_modulus_GPa": null, "shear_modulus_GPa": null, "young_modulus_GPa": null, "poisson_ratio": null, "elastically_stable": null, "elastic_constants_GPa": null, "density_g_per_cm3": 5.14}, "structure": {"cell": {"a": 7.423, "b": 7.949, "c": 7.421, "beta": 119.16}, "sites": [["Li", "4e", 0, 0.3166, 0.25], ["Ta", "4a", 0, 0, 0], ["Si", "4e", 0, 0.6422, 0.25], ["O", "4e", 0, 0.0761, 0.25], ["O", "8f", 0.0137, 0.2391, 0.5786], ["O", "8f", 0.1933, 0.488, 0.8542]], "relaxed_in": "r²SCAN", "starting_structure": "a calculated one from the Materials Cloud three-dimensional crystals database, as copied in the data set Massive Atomic Diversity"}, "ground_state": {"method": "r²SCAN", "program": "dft", "energy_above_hull_meV_per_atom": 6, "magnetic_order": "none"}, "notes_on_the_results": {"notes": ["A strain of about 1% moves atoms by up to 0.33 Å, too far for the stresses to be taken as linear in it, so there are no reliable elastic constants. The crystal is very soft along that motion, or unstable. Atoms of the site Li move furthest, one of them roughly along c, under the strain ε₅ = −1.5%, ε₆ = +1.5% (x along a and y in the plane of a and b).", "A linear fit to the stresses all the same gives, in GPa, C₁₁ = 277, C₁₂ = 91.2, C₁₃ = 124, C₂₂ = 214, C₂₃ = 65.4, C₃₃ = 245, C₄₄ = 11.4, C₅₅ = 131, C₆₆ = 74.2, C₁₅ = 70.8, C₂₅ = −5.6, C₃₅ = −35.2, C₄₆ = 20.1 (atoms relaxed under strains of about 1%, x along a and y in the plane of a and b). Hill's mean of those gives a bulk modulus of 141 GPa and a shear modulus of 47.2 GPa. These numbers may be far off, and don't count as results.", "The remaining notes are on the crystal's structure and ground state.", "The crystal lies 6 meV per atom above another structure of this formula, a measured one (COD 1534486) in space group P2_1/c."]}, "run_times": {"this_property": ["r²SCAN relaxation in a fixed cell for the elastic constants, 8 runs (16 atoms, 96 k-points): from 8 s (4 steps) to 26 s (9 steps) on 16 vCPUs (AMD EPYC), summing to 2.1 min."]}}